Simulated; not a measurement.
{"formula": "NaHg2", "space_group": "P6/mmm", "property": "electric field gradients and quadrupole couplings", "method": {"name": "r²SCAN", "program": "dft", "known_error": "These runs use's own PAW data, which differ from the ground state's."}, "notes": ["The gradients are for atoms at rest. Vzz is the tensor's principal value of largest size. A coupling is the size of eQVzz/h, for the isotope's tabulated quadrupole moment Q (Stone, IAEA, INDC(NDS)-0833, 2021).", "Spin–orbit coupling is left out, which can move the gradients at and beside Hg. In our tests it moved some heavy elements' by next to nothing, and Bi's in Bi₂Se₃ by over half.", "We haven't compared a gradient at Hg with measurement, so the known error doesn't cover it."], "caution": "Some of these results are doubtful; see the notes after them.", "values": {"sites": {"Na": {"Vzz_1e21_V_per_m2": 0.54, "asymmetry": 0.0, "isotope": "23Na", "quadrupole_coupling_size_MHz": 1.35, "highest_NQR_line_MHz": 0.677}, "Hg": {"Vzz_1e21_V_per_m2": 14.8, "asymmetry": 0.0, "Vzz_axis": "along c (towards a neighbouring Hg)", "isotope": "201Hg", "quadrupole_coupling_size_MHz": 139, "highest_NQR_line_MHz": 69.4}}}, "structure": {"cell": {"a": 5.088, "c": 3.249}, "sites": [["Na", "1a", 0, 0, 0], ["Hg", "2d", "1/3", "2/3", 0.5]], "relaxed_in": "r²SCAN", "starting_structure": "a measured one from the Crystallography Open Database"}, "ground_state": {"method": "r²SCAN", "program": "dft", "energy_above_hull_meV_per_atom": 0, "magnetic_order": "none"}, "notes_on_the_results": {"notes": ["At Na, a coarser mesh of k-points may change the gradient by up to a quarter, or by 0.04 × 10²¹ V/m² where it is small."]}, "run_times": {"this_property": ["r²SCAN single point with electric field gradients (3 atoms, 16,456 k-points): 52 s on 4 vCPUs (Intel Xeon).", "r²SCAN single point with electric field gradients on a coarser k-mesh as a check (3 atoms, 6,400 k-points): 31 s on 4 vCPUs (Intel Xeon).", "Together these used 5.5 vCPU-minutes."]}}